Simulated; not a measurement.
{"formula": "V2O3F", "space_group": "Cmcm", "property": "electric field gradients and quadrupole couplings", "method": {"name": "r²SCAN+U (U = 1 eV on V)", "program": "dft", "known_error": "In our tests on 74 crystals, none a known magnet or with a U, 83 quadrupole couplings lay typically 10% from the measured ones, but small ones can be far off, and in four salts with nearly degenerate d orbitals Fe's Mössbauer splittings were mostly 1.6 to 3 times too large."}, "notes": ["The gradients are for atoms at rest. Vzz is the tensor's principal value of largest size. A coupling is the size of eQVzz/h, for the isotope's tabulated quadrupole moment Q (Stone, IAEA, INDC(NDS)-0833, 2021). A site's number counts its element's sites in the structure's order.", "The remaining notes are on the crystal's structure and ground state.", "In our tests on oxides, the gap in r²SCAN with a U missed measured ones by 0.5 eV on average, and was about as often too wide as too narrow.", "r²SCAN+U can choose the wrong magnetic order, or give one to a crystal that really has none."], "caution": "Some of these results are doubtful; see the notes after them.", "structure": {"cell": {"a": 6.281, "b": 7.183, "c": 5.753}, "sites": [["V", "4a", 0, 0, 0], ["V", "4c", 0, 0.435, 0.25], ["O", "4c", 0, 0.1946, 0.25], ["O", "8e", 0.3087, 0, 0], ["F", "4c", 0, 0.8103, 0.25]], "relaxed_in": "r²SCAN+U (U = 1 eV on V)", "starting_structure": "a calculated one from the Materials Project"}, "values": {"sites": {"V1": {"Vzz_1e21_V_per_m2": 6.87, "asymmetry": 0.55, "Vzz_axis": "along b", "isotope": "51V", "quadrupole_coupling_size_MHz": 8.64, "highest_NQR_line_MHz": 1.79}, "V2": {"Vzz_1e21_V_per_m2": 12.7, "asymmetry": 0.08, "Vzz_axis": "along b (towards a neighbouring O)", "isotope": "51V", "quadrupole_coupling_size_MHz": 15.9, "highest_NQR_line_MHz": 3.41}, "O1": {"Vzz_1e21_V_per_m2": 3.19, "asymmetry": 0.91, "isotope": "17O", "quadrupole_coupling_size_MHz": 1.97, "highest_NQR_line_MHz": 0.53}, "O2": {"Vzz_1e21_V_per_m2": -1.95, "asymmetry": 0.3, "isotope": "17O", "quadrupole_coupling_size_MHz": 1.21, "highest_NQR_line_MHz": 0.357}, "F": {"Vzz_1e21_V_per_m2": -7.05, "asymmetry": 0.13}}}, "ground_state": {"method": "r²SCAN+U", "program": "dft", "energy_above_hull_meV_per_atom": 0, "magnetic_order": "antiferromagnetic"}, "notes_on_the_results": {"notes": ["By Löwdin's projections, V1's d orbitals hold 3.22 electrons, and dxy + dx²−y² − (dxz + dyz)/2 − dz² is +0.29, with z along the axis of Vzz; V2's d orbitals hold 3.17 electrons, and dxy + dx²−y² − (dxz + dyz)/2 − dz² is +0.55, with z along the axis of Vzz. These counts move charge from anions to cations, so they compare only between sites with like neighbours, and to about 0.03 electron. A positive imbalance makes Vzz more positive, but uneven p orbitals, which aren't counted, often outweigh it.", "The gradients are those of the magnetic state, whose order, uneven filling of the orbitals or slight distortion can give a site a gradient or an asymmetry that the structure's symmetry forbids. Where it makes a site's atoms differ, the largest is given. Vzz runs from −1.95 to −1.79 at O2. An NQR line leaves out the hyperfine field of that order, which would split it.", "Where the asymmetry is near 1, Vzz's sign and axis say little.", "The remaining notes are on the crystal's structure and ground state.", "In its magnetic order, a distortion shifts atoms by up to 0.01 Å, which is averaged out in the structure that is given.", "The electrons with a U may settle in several states, and this is the lowest that a search found in this cell."]}, "run_times": {"this_property": ["r²SCAN+U single point with electric field gradients (24 atoms, 144 k-points, spin-polarised): 36 s on 16 vCPUs (AMD EPYC).", "r²SCAN+U single point (24 atoms, 144 k-points, spin-polarised): 39 s on 16 vCPUs (AMD EPYC).", "Together these used 20 vCPU-minutes."]}}